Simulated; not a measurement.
{"formula": "LaPt3Ge", "space_group": "Cmcm", "property": "relaxed structure and formation energy", "method": {"name": "r²SCAN", "program": "our DFT code", "known_error": "On alloys and other crystals with few anions or none in our tests, it missed measured formation enthalpies by 0.05 eV per atom and volumes by 1.5% on average. Its competing phases and elements may have used any of our builds. Put on one zero, their energies agreed within 0.13 meV per atom in nine of ten, but about one magnetic run in fifty ended in another state."}, "notes": ["A learned potential took the relaxation's first steps, and DFT finished it. No distortion of lower symmetry was looked for, except any that an order of spins or orbitals brings, so the crystal may be unstable against one.", "The values with spin–orbit coupling rest on a further run, with no atom moved. All the others leave it out. In our tests on six compounds, our DFT code and VASP differed by 0.01 eV per atom on average in the coupling's effect on the formation energy.", "The hull is built from a list of measured and predicted phases of these elements, in the same method. Most of those were relaxed by a learned potential and then loosely by DFT, which in a few left the potential's cell as it was.", "In our tests the cohesive energies of 22 transition metals missed by 0.4 eV per atom on average, and a compound carries its elements' errors in proportion.", "The states at the Fermi level are averaged over about 0.1 eV.", "A label such as Pt1 counts that element's sites, in the structure's order.", "The formation energy is relative to double hcp La, fcc Pt and diamond Ge."], "values": {"formation_energy_eV_per_atom": -1.016, "energy_above_hull_meV_per_atom": 0, "cohesive_energy_eV_per_atom": 5.99, "band_gap_eV": 0.0, "states_at_fermi_level_per_eV_per_atom": 0.45, "unenhanced_sommerfeld_coefficient_mJ_per_K2_per_mol_of_atoms": 1.07, "density_g_per_cm3": 13.66, "volume_Å3_per_atom": 19.37, "magnetic_order": "none", "formation_energy_with_spin_orbit_eV_per_atom": -0.98, "band_gap_with_spin_orbit_eV": 0.0, "states_at_fermi_level_with_spin_orbit_per_eV_per_atom": 0.45, "dimensions_of_bonding": 3, "is_polar": false, "nearest_neighbours_Å": {"Pt–Ge": 2.4, "La–Pt": 2.96}, "neighbours": {"La": "12 Pt at 2.96 to 3.45 Å and 3 Ge (2 at 3.29 and 1 at 3.48 Å) [2 more Ge at 3.68 Å]", "Pt1": "1 Ge at 2.40 Å, 4 Pt at 2.80 Å and 4 La (2 at 2.96 and 2 at 3.25 Å)", "Pt2": "2 Ge at 2.49 Å (86° apart), 5 Pt (1 at 2.75, 2 at 2.80 and 2 at 2.86 Å) and 4 La (2 at 3.38 and 2 at 3.45 Å)", "Ge": "5 Pt (1 at 2.40 and 4 at 2.49 Å), 3 La (2 at 3.29 and 1 at 3.48 Å) and 2 Ge at 3.41 Å [2 more La at 3.68 Å]"}, "lowest_mixture_of_other_formulas": [{"formula": "La2Pt8Ge", "space_group": "Amm2", "share_of_atoms": 0.528, "formation_energy_eV_per_atom": -0.949, "structure_is_from": "OQMD"}, {"formula": "LaPt2Ge2", "space_group": "P2_1/c", "share_of_atoms": 0.38, "formation_energy_eV_per_atom": -1.045, "structure_is_from": "the Materials Project"}, {"formula": "La7Pt16", "space_group": "I-42m", "share_of_atoms": 0.092, "formation_energy_eV_per_atom": -1.148, "structure_is_by_analogy": true}], "energy_above_that_mixture_meV_per_atom": -12}, "structure": {"cell": {"a": 6.389, "b": 10.587, "c": 5.726}, "sites": [["La", "4c", 0, 0.2411, 0.25], ["Pt", "4c", 0, 0.6863, 0.25], ["Pt", "8e", 0.2851, 0, 0], ["Ge", "4c", 0, 0.9128, 0.25]], "relaxed_in": "r²SCAN", "before_relaxation": {"source": "a guess, made by putting other elements into another crystal's structure, and relaxing or resizing it with learned potentials", "space_group": "Cmcm", "cell": {"a": 6.038, "b": 11.033, "c": 5.797}, "sites": [["La", "4c", 0, 0.2425, 0.25], ["Pt", "4c", 0, 0.681, 0.25], ["Pt", "8e", 0.2738, 0, 0], ["Ge", "4c", 0, 0.8982, 0.25]]}}, "notes_on_the_results": {"notes": ["Another structure of this formula, one built by analogy with a form of LaPt₃Si, in space group P4mm, is level with the crystal, and has nearly the same volume.", "No lower state came from starting with parallel spins."]}, "run_times": {"relaxation_and_ground_state": ["The learned potential PET-MAD, first guess at the structure, which DFT may not use (10 atoms): 13 s on 4 vCPUs (AMD EPYC).", "Our DFT code, r²SCAN single point, 5 runs (10 atoms): from 11 s (180 k-points, light settings) to 27 s (504 k-points) on 4 vCPUs (AMD EPYC), summing to 96 s.", "Our DFT code, r²SCAN relaxation (10 atoms, 200 k-points, 8 steps): 16 s on 16 vCPUs (AMD EPYC).", "Our DFT code, r²SCAN single point with band energies (10 atoms, 240 k-points, bands at 211 k-points): 17 s on 16 vCPUs (AMD EPYC).", "Our DFT code, r²SCAN single point with density of states (10 atoms, 90 k-points, 720-point k-mesh for the density of states): 9 s on 16 vCPUs (AMD EPYC).", "Our DFT code, r²SCAN+SOC single point with density of states (10 atoms, 90 k-points, 720-point k-mesh for the density of states): 31 s on 16 vCPUs (AMD EPYC).", "Together these used 27 vCPU-minutes."]}}